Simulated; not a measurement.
{"material": "Hf(0001) on TiB(210) (FeB structure)", "family": "metal films on borides", "design": {"metal": "Hf(0001)", "substrate": "TiB(210)"}, "interface": "Hf(0001) on TiB(210) (FeB structure)", "metal_structure": "hcp", "model": "A clean film on a clean face, at 0 K. It is strained to a common cell with at least six of its atoms to a layer, and never to a smaller one or a multiple of that, even where the two lattices match, so it usually meets the face at many different sites. The work of adhesion is the work to part them, or twice the metal's surface energy if that is less. The contact angle follows from it by the Young–Dupré equation.", "method": "r²SCAN+rVV10 with PAW at 450 eV, in the DFT code. The learned potential PET-MAD searched for the face's reconstruction and the film's placing, and DFT relaxed the lowest that it found, with the ceramic's lower half held and the film's outer layers rigid. There is no dipole correction. Each material's crystal and surface energy, and an insulator's band edges, were calculated once beforehand, and aren't among this design's timed runs.", "check_against_measurements": {"summary": "The work of adhesion was compared with published wetting, mostly read at second hand (Samsonov 1973, Passerone 2006 and 2007, and others). Nearly all is of liquid drops, whose works were divided by 0.78, the median ratio of the liquids' measured tensions to the calculated surface energies. On 18 pairs, changes were 1.21 J/m² off, against 1.36 for predicting none. All 18 were calculated to wet fully, though 13 were measured at over 90°, perhaps on oxidised faces. Each value is then twice the metal's surface energy, whatever the substrate. With one disputed pair, Cu on TiB₂, the method is no better than predicting no change. The height is unchecked. Those pairs are all on TiB₂, ZrB₂ and HfB₂, so the other borides are unchecked, as are films of Sb, Bi and compounds.", "properties": {"work of adhesion": {"bar": "missed, with an error in a change of 1.21 J/m² where at most 0.45 was allowed, and 55% of signs right where 80% were needed", "least_change_taken_as_resolved": "1.3 J/m²"}}}, "work_of_adhesion_J_per_m2": 3.95, "work_to_part_J_per_m2": 3.95, "work_to_part_before_sides_relax_J_per_m2": 4.43, "work_to_part_by_PET_MAD_J_per_m2": 3.63, "given_back_as_sides_relax_J_per_m2": {"film": 0.31, "ceramic": 0.17}, "contact_angle_degrees": 34, "metal_surface_energy_J_per_m2": 2.17, "ceramic_surface_energy_mean_of_both_faces_J_per_m2": 3.15, "first_layer_above_highest_ceramic_atom_angstrom": 1.93, "first_layer_to_nearest_ceramic_atom": {"Hf–B": {"least_angstrom": 2.27, "mean_angstrom": 2.58, "film_atoms": 9, "film_atoms_near_the_least": 7, "near_means_within_angstrom": 0.35}, "Hf–Ti": {"least_angstrom": 2.64, "mean_angstrom": 2.86, "film_atoms": 9, "film_atoms_near_the_least": 7, "near_means_within_angstrom": 0.35}}, "in_the_top_angstrom_of_a_cell_of_the_bare_face": "4 B and 4 Ti", "area_angstrom2": 78.4, "film_principal_strains": [0.0405, -0.0479], "angle_as_laid_between_film_shortest_in_plane_bond_and_face_shortest_repeat_degrees": 0.0, "k_mesh": [3, 3, 1], "crystals": ["TiB is indexed in Pnma, with a = 6.091 Å, b = 3.044 Å, c = 4.550 Å, as DFT relaxed it. It started from the Crystallography Open Database's entry 9008946, which PET-MAD relaxed first."], "structure_relaxed_by_PET_MAD": {"cell_angstrom": [[0.0, -9.1, 0.0], [8.612, -4.55, 0.0], [0.0, 0.0, 27.829]], "elements": ["B", "B", "B", "B", "Ti", "Ti", "Ti", "Ti", "Ti", "Ti", "Ti", "Ti", "B", "B", "B", "B", "B", "B", "B", "B", "Ti", "Ti", "Ti", "Ti", "Ti", "Ti", "Ti", "Ti", "B", "B", "B", "B", "B", "B", "B", "B", "Ti", "Ti", "Ti", "Ti", "Ti", "Ti", "Ti", "Ti", "B", "B", "B", "B", "B", "B", "B", "B", "Ti", "Ti", "Ti", "Ti", "Ti", "Ti", "Ti", "Ti", "B", "B", "B", "B", "Hf", "Hf", "Hf", "Hf", "Hf", "Hf", "Hf", "Hf", "Hf", "Hf", "Hf", "Hf", "Hf", "Hf", "Hf", "Hf", "Hf", "Hf", "Hf", "Hf", "Hf", "Hf", "Hf", "Hf", "Hf", "Hf", "Hf", "Hf", "Hf", "Hf", "Hf", "Hf", "Hf", "Hf", "Hf", "Hf"], "positions_angstrom": [[6.093, -7.316, 5.5], [6.093, -11.866, 5.5], [1.787, -8.608, 5.5], [1.787, -4.058, 5.5], [4.084, -8.53, 5.612], [4.084, -3.98, 5.612], [8.39, -7.394, 5.612], [8.39, -11.944, 5.612], [6.656, -5.115, 6.034], [6.656, -9.665, 6.034], [2.35, -6.26, 6.034], [2.35, -1.71, 6.034], [4.745, -6.395, 6.2], [4.745, -10.944, 6.2], [0.439, -4.98, 6.2], [0.439, -0.43, 6.2], [3.895, -7.274, 7.527], [3.895, -2.724, 7.527], [8.202, -8.651, 7.527], [8.202, -13.201, 7.527], [1.931, -8.539, 7.739], [1.931, -3.989, 7.739], [6.238, -7.386, 7.739], [6.238, -11.936, 7.739], [4.535, -5.107, 8.168], [4.535, -9.657, 8.168], [0.228, -6.268, 8.168], [0.228, -1.718, 8.168], [6.87, -5.004, 8.35], [6.87, -9.554, 8.35], [2.564, -6.37, 8.35], [2.564, -1.82, 8.35], [1.76, -7.276, 9.694], [1.744, -2.729, 9.689], [6.072, -8.646, 9.708], [6.058, -4.091, 9.711], [8.4, -8.542, 9.907], [8.39, -13.077, 9.875], [4.098, -7.38, 9.89], [4.09, -2.831, 9.892], [2.39, -5.11, 10.324], [2.389, -9.647, 10.228], [6.677, -6.256, 10.361], [6.715, -10.812, 10.38], [4.731, -4.991, 10.543], [4.753, -9.551, 10.521], [0.44, -6.374, 10.531], [0.398, -1.819, 10.494], [3.915, -8.673, 11.89], [3.877, -4.081, 11.901], [8.196, -7.232, 11.922], [8.24, -11.837, 11.903], [6.312, -8.599, 12.03], [6.26, -3.963, 12.054], [1.956, -7.42, 12.032], [1.909, -2.79, 11.989], [0.312, -5.099, 12.422], [0.23, -0.517, 12.324], [4.506, -6.296, 12.441], [4.503, -10.859, 12.398], [6.804, -6.376, 12.723], [6.981, -10.885, 12.761], [2.586, -5.062, 12.613], [2.546, -9.643, 12.35], [8.54, -15.821, 14.514], [5.887, -14.117, 14.722], [11.695, -17.224, 14.516], [8.482, -12.37, 14.418], [5.701, -11.038, 14.906], [11.323, -14.104, 14.619], [8.422, -18.636, 15.054], [5.531, -17.076, 14.707], [11.276, -20.079, 14.802], [10.294, -15.655, 17.199], [7.497, -14.096, 17.253], [4.559, -12.594, 17.268], [10.271, -12.581, 17.221], [7.448, -11.109, 17.313], [4.516, -9.507, 17.241], [10.344, -18.611, 17.333], [7.35, -17.081, 17.242], [4.556, -15.59, 17.272], [8.538, -15.605, 19.815], [5.667, -14.088, 19.815], [11.409, -17.122, 19.815], [8.538, -12.572, 19.815], [5.667, -11.055, 19.815], [11.409, -14.088, 19.815], [8.538, -18.638, 19.815], [5.667, -17.122, 19.815], [11.409, -20.155, 19.815], [10.452, -15.605, 22.329], [7.581, -14.088, 22.329], [4.71, -12.572, 22.329], [10.452, -12.572, 22.329], [7.581, -11.055, 22.329], [4.71, -9.538, 22.329], [10.452, -18.638, 22.329], [7.581, -17.122, 22.329], [4.71, -15.605, 22.329]]}, "structure_relaxed_by_DFT": {"cell_angstrom": [[0.0, -9.1, 0.0], [8.612, -4.55, 0.0], [0.0, 0.0, 27.829]], "elements": ["B", "B", "B", "B", "Ti", "Ti", "Ti", "Ti", "Ti", "Ti", "Ti", "Ti", "B", "B", "B", "B", "B", "B", "B", "B", "Ti", "Ti", "Ti", "Ti", "Ti", "Ti", "Ti", "Ti", "B", "B", "B", "B", "B", "B", "B", "B", "Ti", "Ti", "Ti", "Ti", "Ti", "Ti", "Ti", "Ti", "B", "B", "B", "B", "B", "B", "B", "B", "Ti", "Ti", "Ti", "Ti", "Ti", "Ti", "Ti", "Ti", "B", "B", "B", "B", "Hf", "Hf", "Hf", "Hf", "Hf", "Hf", "Hf", "Hf", "Hf", "Hf", "Hf", "Hf", "Hf", "Hf", "Hf", "Hf", "Hf", "Hf", "Hf", "Hf", "Hf", "Hf", "Hf", "Hf", "Hf", "Hf", "Hf", "Hf", "Hf", "Hf", "Hf", "Hf", "Hf", "Hf", "Hf", "Hf"], "positions_angstrom": [[6.093, -7.316, 5.5], [6.093, -11.866, 5.5], [1.787, -8.608, 5.5], [1.787, -4.058, 5.5], [4.084, -8.53, 5.612], [4.084, -3.98, 5.612], [8.39, -7.394, 5.612], [8.39, -11.944, 5.612], [6.656, -5.115, 6.034], [6.656, -9.665, 6.034], [2.35, -6.26, 6.034], [2.35, -1.71, 6.034], [4.745, -6.395, 6.2], [4.745, -10.944, 6.2], [0.439, -4.98, 6.2], [0.439, -0.43, 6.2], [3.895, -7.274, 7.527], [3.895, -2.724, 7.527], [8.202, -8.651, 7.527], [8.202, -13.201, 7.527], [1.931, -8.539, 7.739], [1.931, -3.989, 7.739], [6.238, -7.386, 7.739], [6.238, -11.936, 7.739], [4.535, -5.107, 8.168], [4.535, -9.657, 8.168], [0.228, -6.268, 8.168], [0.228, -1.718, 8.168], [6.87, -5.004, 8.35], [6.87, -9.554, 8.35], [2.564, -6.37, 8.35], [2.564, -1.82, 8.35], [1.749, -7.272, 9.695], [1.731, -2.724, 9.681], [6.057, -8.64, 9.709], [6.047, -4.097, 9.696], [8.37, -8.536, 9.912], [8.362, -13.081, 9.87], [4.07, -7.383, 9.9], [4.065, -2.832, 9.892], [2.367, -5.106, 10.338], [2.375, -9.642, 10.24], [6.665, -6.264, 10.361], [6.691, -10.821, 10.386], [4.711, -4.982, 10.522], [4.732, -9.542, 10.524], [0.425, -6.389, 10.528], [0.391, -1.821, 10.483], [3.905, -8.671, 11.922], [3.852, -4.073, 11.881], [8.186, -7.246, 11.943], [8.231, -11.851, 11.896], [6.291, -8.606, 12.016], [6.237, -3.965, 12.02], [1.956, -7.413, 12.04], [1.896, -2.803, 11.974], [0.294, -5.102, 12.408], [0.225, -0.515, 12.305], [4.502, -6.249, 12.416], [4.514, -10.85, 12.393], [6.779, -6.363, 12.729], [6.971, -10.912, 12.734], [2.561, -5.06, 12.618], [2.504, -9.679, 12.362], [8.537, -15.751, 14.522], [5.94, -14.066, 14.706], [11.803, -17.173, 14.432], [8.513, -12.347, 14.425], [5.75, -10.93, 14.891], [11.343, -14.08, 14.612], [8.411, -18.579, 15.0], [5.417, -17.006, 14.622], [11.222, -19.997, 14.777], [10.322, -15.622, 17.14], [7.538, -14.05, 17.17], [4.577, -12.544, 17.195], [10.288, -12.549, 17.148], [7.51, -11.066, 17.256], [4.501, -9.446, 17.178], [10.369, -18.56, 17.269], [7.302, -17.048, 17.139], [4.552, -15.538, 17.185], [8.562, -15.564, 19.761], [5.691, -14.047, 19.761], [11.433, -17.081, 19.761], [8.562, -12.531, 19.761], [5.691, -11.014, 19.761], [11.433, -14.047, 19.761], [8.562, -18.597, 19.761], [5.691, -17.081, 19.761], [11.433, -20.114, 19.761], [10.476, -15.564, 22.275], [7.605, -14.047, 22.275], [4.734, -12.531, 22.275], [10.476, -12.531, 22.275], [7.605, -11.014, 22.275], [4.734, -9.498, 22.275], [10.476, -18.597, 22.275], [7.605, -17.081, 22.275], [4.734, -15.564, 22.275]]}, "run_times": ["search of a film's placings with PET-MAD (100 atoms): 79 s on 16 vCPUs (AMD EPYC).", "r²SCAN+rVV10 relaxation of a slab, 5 runs (36 to 100 atoms): 51 to 992 s each on 16 vCPUs (AMD EPYC, Intel Xeon)."]}